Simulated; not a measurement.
{"formula": "C3H3NO2S2", "space_group": "P2_1/c", "property": "electric field gradients and quadrupole couplings", "method": {"name": "r²SCAN+rVV10", "program": "dft", "known_error": "In our tests on 74 crystals, 83 quadrupole couplings of various elements lay typically 10% from the measured ones, and within 25% four times in five, though small ones can be far off."}, "notes": ["The gradients are for atoms at rest. Vzz is the tensor's principal value of largest size. A coupling is the size of eQVzz/h, for the isotope's tabulated quadrupole moment Q (Stone, IAEA, INDC(NDS)-0833, 2021). A site's number counts its element's sites in the structure's order.", "Our tests had no ²H, and no ¹⁴N in a molecule. Where water or a CH₃, NH₃ or NH₄ group turns, a measured coupling is an average, and can be far smaller.", "The remaining notes are on the crystal's structure and ground state.", "In a crystal of molecules, the gap in r²SCAN+rVV10 was typically 35 to 45% narrower than by G₀W₀ in our tests."], "caution": "Some of these results are doubtful; see the notes after them.", "structure": {"cell": {"a": 3.782, "b": 17.906, "c": 7.887, "beta": 104.71}, "sites": [["C", "4e", -0.0062, 0.1099, 0.3519], ["C", "4e", 0.069, 0.5749, 0.3068], ["C", "4e", 0.118, 0.1703, 0.624], ["H", "4e", 0.0435, 0.6647, 0.7805], ["H", "4e", 0.0398, 0.021, 0.1704], ["H", "4e", 0.3505, 0.2072, 0.6725], ["O", "4e", 0.3292, 0.5798, 0.599], ["O", "4e", 0.4192, 0.6729, 0.4354], ["N", "4e", 0.2802, 0.6106, 0.4526], ["S", "4e", 0.1494, 0.6959, 0.0959], ["S", "4e", 0.2455, 0.0798, 0.5544]], "relaxed_in": "r²SCAN+rVV10", "starting_structure": "a measured one from the Crystallography Open Database"}, "values": {"sites": {"C1": {"Vzz_1e21_V_per_m2": -2.45, "asymmetry": 0.82}, "C2": {"Vzz_1e21_V_per_m2": 2.63, "asymmetry": 0.37}, "C3": {"Vzz_1e21_V_per_m2": 2.95, "asymmetry": 0.9}, "H1": {"Vzz_1e21_V_per_m2": 2.73, "asymmetry": 0.03, "isotope": "2H", "quadrupole_coupling_size_MHz": 0.189, "highest_NQR_line_MHz": 0.143}, "H2": {"Vzz_1e21_V_per_m2": 2.74, "asymmetry": 0.14, "isotope": "2H", "quadrupole_coupling_size_MHz": 0.189, "highest_NQR_line_MHz": 0.149}, "H3": {"Vzz_1e21_V_per_m2": 2.77, "asymmetry": 0.03, "isotope": "2H", "quadrupole_coupling_size_MHz": 0.192, "highest_NQR_line_MHz": 0.145}, "O1": {"Vzz_1e21_V_per_m2": 20.5, "asymmetry": 0.96, "isotope": "17O", "quadrupole_coupling_size_MHz": 12.7, "highest_NQR_line_MHz": 3.38}, "O2": {"Vzz_1e21_V_per_m2": 20.3, "asymmetry": 0.9, "isotope": "17O", "quadrupole_coupling_size_MHz": 12.5, "highest_NQR_line_MHz": 3.37}, "N": {"Vzz_1e21_V_per_m2": 2.16, "asymmetry": 0.94, "Vzz_axis": "at 31° to its shortest bond (to O)", "isotope": "14N", "quadrupole_coupling_size_MHz": 1.07, "highest_NQR_line_MHz": 1.05}, "S1": {"Vzz_1e21_V_per_m2": -20.4, "asymmetry": 0.92, "isotope": "33S", "quadrupole_coupling_size_MHz": 34.3, "highest_NQR_line_MHz": 19.4}, "S2": {"Vzz_1e21_V_per_m2": -21.4, "asymmetry": 0.86, "isotope": "33S", "quadrupole_coupling_size_MHz": 35.9, "highest_NQR_line_MHz": 20.0}}}, "ground_state": {"method": "r²SCAN+rVV10", "program": "dft", "energy_above_hull_meV_per_atom": 550, "magnetic_order": "none"}, "notes_on_the_results": {"notes": ["By Löwdin's projections, N's p orbital along the axis of Vzz holds 0.96 electrons, and the two across it 1.15 each on average. These counts move charge from anions to cations, so they compare only between sites with like neighbours, and to about 0.03 electron. In our tests an imbalance of under 0.2 electron followed the gradient poorly.", "Where the asymmetry is near 1, Vzz's sign and axis say little.", "The remaining notes are on the crystal's structure and ground state.", "Its volume ends 7% smaller than in the measured structure from which it began. The calculation leaves out thermal and zero-point expansion."]}, "run_times": {"this_property": ["r²SCAN+rVV10 single point with electric field gradients (44 atoms, 88 k-points): 19 s on 16 vCPUs (AMD EPYC).", "r²SCAN+rVV10 single point (44 atoms, 88 k-points): 30 s on 16 vCPUs (AMD EPYC).", "Together these used 13 vCPU-minutes."]}}